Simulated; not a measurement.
{"formula": "GeSi", "space_group": "P6_3mc", "property": "phonon spectrum", "method": {"name": "harmonic phonons by finite displacements in r²SCAN", "program": "Our DFT code for the forces and phonopy 4.13 for the interpolation, with our own scripts for the force constants and sums", "known_error": "In our tests of r²SCAN on insulators without moments, the highest optical frequency at Γ, without any longitudinal shift, was typically 1.3% from the measured one (91 crystals) and the entropy at 298 K 1.2% (62), with nine in ten within about 6 and 4%, but one soft polar mode was 30% too low."}, "notes": ["The force constants are from frozen waves at 12 distinct wavevectors, on a superlattice that is at least 15 Å across.", "The LO–TO splitting is from Born charges and ε∞ found by perturbation theory in our DFT code with r²SCAN.", "The sums over the modes are given whether or not the crystal survives to each temperature, and leave out anharmonicity and thermal expansion.", "An instability between the calculated wavevectors could be missed, as could a weak one to a uniform strain.", "The Debye temperature is that of a Debye spectrum with the same mean frequency, and can lie far from the usual one, which rests on the sound waves.", "The dispersion's lines are in the reciprocal axes of the conventional cell, and run from Γ up to the wave that doubles the primitive cell. A point with * is interpolated, which is least sure for the lowest branches, and can make a real mode imaginary. At ζ = 0 the longitudinal modes have their shift for that direction."], "caution": "The crystal's structure or ground state is in some doubt; see the notes after the results.", "structure": {"cell": {"a": 3.905, "c": 6.454}, "sites": [["Ge", "2b", "1/3", "2/3", 0], ["Si", "2b", "1/3", "2/3", 0.374]], "relaxed_in": "r²SCAN", "starting_structure": "a calculated one from the Materials Project"}, "values": {"has_imaginary_modes": false, "highest_frequency_cm-1": 413, "optical_frequencies_at_gamma_cm-1": [78, 78, 237, 393, 399, 399, 412, 412, 412], "frequencies_at_zone_boundary_cm-1": {"A": [69, 69, 69, 69, 168, 168, 403, 403, 403, 403, 403, 403], "M": [81, 104, 127, 150, 207, 222, 364, 371, 377, 387, 396, 413], "L": [101, 101, 108, 108, 235, 235, 379, 379, 383, 383, 400, 400]}, "dispersion_cm-1": {"(ζ, 0, 0)": {"ζ = 0": [0, 0, 0, 78, 78, 237, 393, 399, 399, 412, 412, 412], "ζ = 1/8*": [41, 42, 79, 87, 108, 229, 378, 393, 401, 407, 408, 410], "ζ = 1/4": [71, 82, 102, 146, 150, 214, 357, 383, 393, 398, 398, 412], "ζ = 3/8*": [82, 106, 113, 155, 191, 219, 353, 378, 385, 388, 395, 413], "ζ = 1/2": [81, 104, 127, 150, 207, 222, 364, 371, 377, 387, 396, 413]}, "(ζ, ζ, 0)": {"ζ = 0": [0, 0, 0, 78, 78, 237, 393, 399, 399, 412, 412, 412], "ζ = 1/6*": [91, 100, 122, 149, 151, 211, 352, 380, 391, 391, 399, 407], "ζ = 1/4": [123, 130, 147, 152, 182, 208, 339, 359, 386, 387, 391, 407], "ζ = 1/3*": [141, 144, 144, 157, 196, 196, 336, 336, 386, 386, 387, 408], "ζ = 1/2": [81, 104, 127, 150, 207, 222, 364, 371, 377, 387, 396, 413]}, "(0, 0, ζ)": {"ζ = 0": [0, 0, 0, 78, 78, 237, 393, 399, 399, 412, 412, 412], "ζ = 1/8*": [23, 23, 46, 78, 78, 233, 394, 399, 399, 411, 411, 412], "ζ = 1/4": [43, 43, 77, 77, 91, 220, 396, 400, 400, 409, 409, 410], "ζ = 3/8*": [58, 58, 75, 75, 132, 198, 399, 401, 401, 406, 406, 407], "ζ = 1/2": [69, 69, 69, 69, 168, 168, 403, 403, 403, 403, 403, 403]}}, "density_of_states": {"bin_width_cm-1": 25, "percent_of_modes": [0, 0, 2, 8, 14, 9, 3, 3, 9, 1, 0, 0, 0, 2, 9, 29, 11]}, "mean_frequency_cm-1": 264, "mean_frequency_by_element_cm-1": {"Ge": 190, "Si": 337}, "debye_temperature_of_the_mean_frequency_K": 506, "widest_gap_cm-1": 98, "branch_groups": [{"branches": 6, "range_cm-1": [0, 237], "kinetic_energy_percent": {"Ge": 82, "Si": 18}}, {"branches": 6, "range_cm-1": [335, 413], "kinetic_energy_percent": {"Si": 82, "Ge": 18}}], "zero_point_energy_meV_per_atom": 49.0, "vibrational_free_energy_meV_per_atom": {"50 K": 49, "100 K": 47, "200 K": 34, "298 K": 13, "600 K": -92, "1000 K": -288}, "vibrational_entropy_J_per_K_mol_atoms": {"50 K": 1.8, "100 K": 6.8, "200 K": 16.7, "298 K": 24.7, "600 K": 40.7, "1000 K": 53.1}, "isochoric_heat_capacity_J_per_K_mol_atoms": {"50 K": 4.3, "100 K": 10.4, "200 K": 18.2, "298 K": 21.4, "600 K": 24.0, "1000 K": 24.6}, "isochoric_specific_heat_at_298_K_J_per_g_K": 0.424, "mean_on_site_force_constant_N_per_m": {"Ge": 201, "Si": 206}, "rms_displacement_along_one_axis_at_298_K_Å": {"Ge": 0.078, "Si": 0.079}, "rms_displacement_along_one_axis_at_0_K_Å": {"Ge": 0.04, "Si": 0.048}, "rms_displacement_by_axis_at_298_K_Å": {"Ge": {"c": 0.076, "perpendicular to c": 0.079}, "Si": {"c": 0.077, "perpendicular to c": 0.08}}}, "measured": ["Measured on Si0.5Ge0.5 (diamond-type random alloy, Fd-3m): highest zone-centre phonon 490 cm⁻¹ (film, 300 K, Raman scattering)."], "ground_state": {"method": "r²SCAN", "program": "our DFT code", "energy_above_hull_meV_per_atom": 28, "magnetic_order": "none"}, "repeats": [{"of": "harmonic phonons", "report": ["VASP repeated the harmonic phonons with r²SCAN, on our DFT code's structure, at all its wavevectors. The Born charges and ε∞ are our DFT code's.", "Stability of the harmonic phonons in r²SCAN: no mode is imaginary at the wavevectors that were calculated, and the interpolation finds none between them, though it can miss a weak instability to a uniform strain.", "At Γ the optical modes are at 78 (×2), 238, 394, 400 (×2), 413 and 413 (×2) cm⁻¹. That is without the field of a longitudinal wave, which raises no mode above the highest. The whole spectrum's top is 414 cm⁻¹.", "On the zone's boundary, where a wave doubles the cell, the lowest mode at each point is 69 cm⁻¹ at A, 82 cm⁻¹ at M and 101 cm⁻¹ at L. The softest has 74% of its kinetic energy on Ge and 26% on Si, and moves the atoms mostly perpendicular to c.", "Branches, with each element's share of their kinetic energy: 6 from 0 to 238 cm⁻¹ (82% Ge, 18% Si); 6 from 336 to 414 cm⁻¹ (82% Si, 18% Ge). The gap between them is 98 cm⁻¹ wide, and the frequency of its upper edge is 1.41 times that of its lower edge.", "The mean frequency is 264 cm⁻¹. By element it is 190 for Ge and 338 for Si. At 298 K the root-mean-square displacement along one axis, averaged over all directions, is 0.078 Å for Ge and 0.079 Å for Si.", "The zero-point energy is 49.2 meV per atom, and the vibrational free energy, with it, is 13 meV per atom at 298 K, −91 at 600 K and −288 at 1000 K. At 298 K the entropy is 24.6 and the heat capacity at constant volume 21.3 J/(K·mol of atoms), which is 86% of 3R. These leave out anharmonicity and thermal expansion.", "For this check both codes moved the atoms by about 0.025 Å, and not the first run's 0.003, so our test by energy that the electrons kept their state is looser. VASP's energy at rest isn't tested, since the codes' energies can't be compared.", "VASP repeated the forces on our DFT code's structure."], "run_times": {"this_calculation": ["Our DFT code, r²SCAN single point, 48 runs: from 14 s (4 atoms, 1,152 k-points) to 1.9 min (16 atoms, 288 k-points) on 16 vCPUs (Intel Xeon), summing to 29 min.", "phonopy, phonon spectrum and thermal properties from given force constants (4 atoms): 1 s on 4 vCPUs (AMD EPYC)."]}}], "notes_on_the_results": {"notes": ["The optical frequencies at Γ are without the shift of the longitudinal modes, which takes none above the highest.", "The zone's boundary is listed only where a wave doubles the cell. The softest mode there has 74% of its kinetic energy on Ge and 26% on Si, and moves the atoms mostly perpendicular to c.", "The remaining notes are on the crystal's structure and ground state.", "Another structure of this formula, one from the Materials Project in space group P2_1, lies 19 meV per atom below the crystal.", "At its size, the gap in r²SCAN is typically 20 to 40% too narrow, by our tests, and can be under half the real one."]}, "run_times": {"this_property": ["Our DFT code, r²SCAN single point (4 atoms, 1,152 k-points): 11 s on 4 vCPUs (Intel Xeon).", "Our DFT code, r²SCAN single point, 48 runs: from 14 s (4 atoms, 1,152 k-points) to 2.1 min (16 atoms, 288 k-points) on 16 vCPUs (Intel Xeon), summing to 33 min.", "Our DFT code, r²SCAN DFPT permittivity and Born charges with their ground state (4 atoms, 600 k-points, further k-points of its own for the field's response): 54 s on 4 vCPUs (Intel Xeon).", "phonopy, phonon spectrum and thermal properties from given force constants (4 atoms): 2 s on 4 vCPUs (AMD EPYC).", "phonopy, phonon density of states from given force constants (4 atoms): 2 s on 4 vCPUs (AMD EPYC).", "phonopy, phonon dispersion from given force constants (4 atoms): 1 s on 4 vCPUs (AMD EPYC).", "Together these used 8.8 vCPU-hours."]}}